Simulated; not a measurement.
{"formula": "Cd4TeSe3", "space_group": "R3m", "property": "point defect", "of": {"defect": "In on Cd's site", "site": ["Cd", "3a", 0, 0, 0]}, "method": {"name": "HSE06 supercell at one k-point, with the atoms held where r²SCAN+rVV10 left them after a search in PBEsol, and corrected for its size", "program": "VASP 6.6.1, with our DFT code for the band gap and the permittivities, and pydefect 0.10.1 for the correction", "known_error": "Twenty donors' levels were 0.13 eV from measured ones on average, but the eight deeper than 0.1 eV were 0.3 off and the worst 1.2."}, "notes": ["Only the nearest neighbours are listed, so longer bonds may be left out.", "A shallow level's depth isn't the hybrid's own, since the model takes its mass and permittivity from the study in r²SCAN.", "The remaining notes are on the crystal's structure and ground state.", "The ground state's two gaps alone don't show whether spin–orbit coupling has inverted the bands.", "With spin–orbit coupling a gap in r²SCAN+rVV10 is usually too narrow, unless the bands are inverted, so it needn't be nearer the real one than the gap without."], "caution": "Some of these results are doubtful; see the notes after them.", "values": {"host_band_gap_eV": 0.92, "stable_charges": [1, 0], "transition_levels": [{"charges": "+1/0", "above_valence_band_eV": 0.9, "below_conduction_band_eV": 0.01, "kind": "shallow donor"}]}, "structure": {"cell": {"a": 4.388, "c": 42.991}, "sites": [["Cd", "3a", 0, 0, 0], ["Cd", "3a", 0, 0, 0.2419], ["Cd", "3a", 0, 0, 0.4943], ["Cd", "3a", 0, 0, 0.747], ["Te", "3a", 0, 0, 0.3074], ["Se", "3a", 0, 0, 0.0612], ["Se", "3a", 0, 0, 0.5559], ["Se", "3a", 0, 0, 0.8085]], "relaxed_in": "r²SCAN+rVV10", "starting_structure": "a calculated one from the Alexandria database"}, "ground_state": {"method": "r²SCAN+rVV10", "program": "our DFT code", "energy_above_hull_meV_per_atom": 14, "magnetic_order": "none"}, "notes_on_the_results": {"notes": ["Charges from +1 to −1 were calculated, in a supercell of 56 atoms whose images lie 11.6 Å apart. There, at one mean-value k-point, away from Γ, VASP relaxed eleven defect structures with PBEsol, and then, with r²SCAN+rVV10, the best at each charge that the defect held. A relaxation stops, often at its first step in the second functional, once it is predicted to gain under 4 meV more in the first or 8 meV in the second, and that gain is counted. One that runs out of steps may have up to 50 meV left. The size correction (after Kumagai and Oba) uses a static permittivity of 9.8 to 10.0 by axis, from our DFT code's perturbation theory with r²SCAN. That functional gives this crystal a direct gap of only 0.53 eV, so the permittivity is a rough one, from a coarse k-mesh that avoids the points of high symmetry. Of three sites it is on the one that is lowest at a charge of +1, by 0.14 and 0.17 eV in PBEsol. Its other charges were started only there, and on another site its levels may differ. Of the four sites that Cd has, only three were calculated.", "VASP then ran HSE06 on two of the defect's structures and on the perfect cell, with the atoms held. Those are the states that were stable in r²SCAN or might become so, and the hybrid hasn't tested any other charge. The valence-band top is the perfect cell's highest level, moved by r²SCAN's step from its k-point to the true top, and the gap of 0.9 eV is HSE06's by our DFT code. These values leave out spin–orbit coupling, which narrows the ground state's gap by 0.26 eV.", "As the Fermi level rises through the gap, the defect's charge goes from +1 to 0. (+1/0) is shallow: no deeper state of its electron was found, and a hydrogen-like model with a calculated band mass of 0.11 free-electron masses binds it by roughly 0.015 eV. No negative state was found to be stable in the gap.", "Counting from the valence-band top, the study from r²SCAN+rVV10's energies, in the same gap, has (+1/0) shallow, about 0.015 eV from the conduction-band bottom by a hydrogen-like model.", "At a charge of +1, it has 1 Se at 2.61 Å and 3 Te at 2.73 Å, where Cd had 1 Se at 2.63 Å and 3 Te at 2.77 Å.", "In HSE06 some of the charge is in a band at a charge of 0, so that state is left out.", "At a charge of −1 the extra electrons spread widely from each of the search's usual starting structures that settled in PBEsol, whose conduction band lies too low. So four distorted starting structures were relaxed again at a k-point where that band lies 0.60 eV higher. The lowest structure that kept those electrons localised was relaxed in r²SCAN+rVV10 at the usual k-point, and kept them there too.", "These further numbers aren't settled. A state at a charge of 0 isn't counted, since some of the charge is in a band. If it is counted, then by HSE06's own states, at +1 and 0, (+1/0) lies 0.91 eV inside the conduction band. The energy of so spread an electron depends on the cell. At its one k-point, the perfect crystal's lowest empty level lies 1.16 eV above the conduction-band bottom, and the electron gains up to 0.08 eV by exchange with itself.", "The remaining notes are on the crystal's structure and ground state.", "Another structure of this formula, one from the Materials Project in space group Pmm2, lies 6 meV per atom below the crystal.", "In r²SCAN+rVV10, a gap as narrow as this crystal's is often half the real one, or less."]}, "run_times": {"this_property": ["Our DFT code, r²SCAN single point, 2 runs (8 atoms): 10 s (49 k-points) and 12 s (196 k-points) on 4 vCPUs (AMD EPYC).", "Our DFT code, r²SCAN single point with band energies, 3 runs (8 atoms): from 11 s (100 k-points, bands at 4 k-points) to 22 s (98 k-points, bands at 59 k-points) on 4 vCPUs (AMD EPYC), summing to 45 s.", "Our DFT code, HSE06 single point (8 atoms, 100 k-points): 40 min on 16 vCPUs (AMD EPYC).", "Our DFT code, r²SCAN DFPT permittivity and Born charges with their ground state (8 atoms, 49 k-points): 7.3 min on 4 vCPUs (AMD EPYC).", "Our DFT code, r²SCAN DFPT Γ-point phonons with their ground state (8 atoms, 49 k-points): 9.7 min on 16 vCPUs (AMD EPYC).", "pydefect, finite-size charge corrections, 12 runs: 2 to 4 s each on 4 vCPUs, summing to 33 s.", "Its runs, timed or not, include those on the perfect crystal, and the semilocal search for the defect's structures."]}}